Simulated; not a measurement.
{"formula": "ZnSb", "space_group": "Pbca", "property": "band gap", "method": {"name": "HSE06, without phonons or spin–orbit coupling, but for the values that name the coupling", "program": "dft"}, "notes": ["HSE06's band edges were sought on its k-mesh, at points where the ground state's bands lie at or near their edges, and where its own levels pointed to a narrower gap. So a place that symmetry doesn't fix is usually taken from those bands, and is only rough.", "The change that spin–orbit coupling makes to the gap is from HSE06 made self-consistent with it.", "Coordinates of k are in the reciprocal axes of the conventional cell."], "structure": {"cell": {"a": 6.218, "b": 7.732, "c": 8.136}, "sites": [["Zn", "8c", 0.0366, 0.1041, 0.1267], ["Sb", "8c", 0.1416, 0.5832, 0.8913]], "relaxed_in": "r²SCAN", "starting_structure": "a measured one from the Crystallography Open Database"}, "values": {"band_gap_eV": 0.62, "gap_type": "indirect", "valence_top_at": "near k = (0.43, 0, 0)", "conduction_bottom_at": "near k = (0, 0, 0.4)", "least_direct_gap_eV": 0.94, "least_direct_gap_at": "near k = (0.47, 0, 0)", "band_gap_with_spin_orbit_eV": 0.6, "least_direct_gap_with_spin_orbit_eV": 0.91}, "measured": ["The measured band gap is 0.51 eV, an indirect gap, at room temperature, by infrared absorption, on a single crystal, taken here to be of the form with space group Pbca (Masumoto and Komiya, Journal of the Japan Institute of Metals and Materials, 1964).", "A measured gap includes the effects of vibrations and of spin–orbit coupling, which usually narrow it, and an optical one is lower again by the exciton's binding. Where the gap is indirect, a value that isn't said to be direct or indirect may be the lowest direct gap.", "Measured: band gap 0.56 eV (298 K, from conductivity slope or optical absorption edge, not stated which).", "Measured: band gap 0.5 eV (298 K)."], "ground_state": {"method": "r²SCAN", "program": "dft", "energy_above_hull_meV_per_atom": 1, "band_gap_eV": 0.36, "band_gap_with_spin_orbit_eV": 0.34, "magnetic_order": "none"}, "notes_on_the_results": {"on_the_method": {"known_error": "In our tests on 27 semiconductors to which it gave under 1 eV, HSE06 missed the measured gap by 0.2 eV on average."}}, "run_times": {"this_property": ["HSE06 single point with band energies, 2 runs (16 atoms): 14 s (12 k-points, bands at 3 k-points) and 79 s (54 k-points, bands at 8 k-points) on 16 vCPUs.", "HSE06+SOC single point with band energies (16 atoms, 12 k-points, bands at 3 k-points): 91 s on 32 vCPUs (AMD EPYC).", "Together these used 73 vCPU-minutes."]}}